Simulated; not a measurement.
{"formula": "Te2SeO7", "space_group": "Pmn2_1", "property": "surface energy and band edges", "of": {"face": "(1 0 0)", "termination": "O (out of TeO), with Te (out of TeO) at 0.68 Å, O at 1.09 Å, SeO3 at 2.45 Å, O at 3.81 Å, TeO at 4.25 Å, TeO at 4.93 Å and O at 5.37 Å beneath it as cut"}, "method": {"name": "r²SCAN+rVV10 on a slab, with HSE06 for the band edges that are marked so", "program": "dft", "known_error": "In our tests on ten faces, ionisation energies were on average 0.4 eV off in HSE06 and 0.8 in r²SCAN, and up to 1.1 and 1.7 too low (MgO), and seven faces' affinities 0.3 and 0.4 eV off on average, and up to 0.9 and 1.2; the surface energy is untested."}, "notes": ["The band edges are the crystal's own, and leave out the face's states in the gap.", "Layers, chains or molecules can stay where the learned potential left them, with forces under the limit, so the outer atoms' moves are unsure.", "The cut isn't flat, but goes round some atoms.", "The cut breaks 5.7 Te–O (2.01 Å) bonds per nm², for the two new faces together.", "The slab is bare and stoichiometric. A learned potential (PET-OMat) chose its cut and starting positions, from which r²SCAN+rVV10 relaxed it, with its middle held. A reconstruction may have been missed.", "The values leave out spin–orbit coupling.", "The remaining notes are on the crystal's structure and ground state.", "The gap in r²SCAN+rVV10 is typically 20 to 30% too narrow, by our tests."], "structure": {"cell": {"a": 8.577, "b": 7.371, "c": 4.768}, "sites": [["Te", "4b", 0.2062, 0.1709, 0], ["Se", "2a", 0, 0.4595, 0.4315], ["O", "2a", 0, 0.103, 0.1293], ["O", "2a", 0, 0.3027, 0.6792], ["O", "2a", 0, 0.6649, 0.5561], ["O", "4b", 0.1588, 0.431, 0.2363], ["O", "4b", 0.2147, 0.9165, 0.8469]], "relaxed_in": "r²SCAN+rVV10", "starting_structure": "a calculated one from the Open Quantum Materials Database", "slab": {"atoms": 60, "thickness_A": 25.7, "surface_cell": {"a": 4.77, "b": 7.37, "gamma": 90.0}}}, "values": {"surface_energy_J_per_m2": 0.7, "ionisation_energy_eV": 7.07, "electron_affinity_eV": 3.43, "ionisation_energy_hse06_eV": 7.64, "electron_affinity_hse06_eV": 3.09, "gap_at_face_eV": 3.34, "empty_surface_states_below_conduction_bottom_eV": 0.3, "tensile_surface_stress_averaged_over_directions_N_per_m": 0.3, "outer_atoms_move_out_from_slab_middle_A": {"O": -0.01}}, "ground_state": {"method": "r²SCAN+rVV10", "program": "dft", "energy_above_hull_meV_per_atom": 37, "magnetic_order": "none"}, "run_times": {"this_property": ["The learned potential PET-OMat, first guess at the structure, which DFT may not use (20 atoms): 11 s on 4 vCPUs (AMD EPYC).", "The learned potential PET-OMat, screening and relaxations of candidate slabs, 3 runs (at most 128 atoms): from 3.0 min (1 face) to 13 min (13 faces) on 16 vCPUs (AMD EPYC), summing to 19 min.", "r²SCAN+rVV10 relaxation in a fixed cell, 2 runs (40 atoms, 8 k-points, cell with vacuum): 66 s (6 steps) and 2.4 min (7 steps) on 4 vCPUs (Intel Xeon 6975P-C).", "r²SCAN+rVV10 single point, 4 runs: from 13 s (20 atoms, 50 k-points) to 56 s (40 atoms, 15 k-points, cell with vacuum) on 4 vCPUs, summing to 2.1 min.", "r²SCAN+rVV10 relaxation in a fixed cell, 4 runs (cell with vacuum): from 35 s (40 atoms, 12 k-points, 9 steps) to 57 s (60 atoms, 12 k-points, 8 steps) on 16 vCPUs (AMD EPYC), summing to 3.0 min.", "r²SCAN+rVV10 single point, 5 runs (cell with vacuum): from 13 s (40 atoms, 6 k-points) to 30 s (60 atoms, 15 k-points) on 16 vCPUs (AMD EPYC), summing to 2.0 min.", "r²SCAN+rVV10 single point, 3 runs: from 15 s (20 atoms, 45 k-points) to 31 s (40 atoms, 6 k-points, cell with vacuum) on 4 vCPUs (AMD EPYC), summing to 76 s.", "r²SCAN+rVV10 single point with band energies, 3 runs (60 atoms, cell with vacuum): from 57 s (10 k-points, bands at 18 k-points) to 71 s (15 k-points, bands at 22 k-points) on 16 vCPUs (AMD EPYC), summing to 3.2 min.", "r²SCAN+rVV10 single point with band energies, 2 runs (20 atoms, bands at 1 k-point): 15 s (24 k-points) and 18 s (45 k-points) on 4 vCPUs (AMD EPYC).", "HSE06 single point with band energies (20 atoms, 24 k-points, bands at 4 k-points): 37 s on 16 vCPUs (AMD EPYC).", "HSE06 single point, 3 runs (40 atoms, 6 k-points, cell with vacuum): 58 to 76 s each on 16 vCPUs (AMD EPYC), summing to 3.2 min.", "Together these used 8.7 vCPU-hours.", "These runs were for 3 cuts of its faces together."]}}